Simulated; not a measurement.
{"formula": "LiCuO", "space_group": "I4/mmm", "property": "band gap", "method": {"name": "HSE06, without phonons or spin–orbit coupling, but for the values that name the coupling", "program": "dft", "known_error": "In our tests on 80 compounds of Cu or Ag, HSE06 missed the measured gap by 0.35 eV on average, and was usually too narrow."}, "notes": ["HSE06's band edges were sought on its k-mesh, at points where the ground state's bands lie at or near their edges, and where its own levels pointed to a narrower gap. So a place that symmetry doesn't fix is usually taken from those bands, and is only rough.", "Coordinates of k are in the reciprocal axes of the conventional cell."], "structure": {"cell": {"a": 8.394, "c": 3.824}, "sites": [["Li", "8i", 0.3518, 0, 0], ["Cu", "8h", 0.3412, 0.3412, 0], ["O", "8j", 0.1904, 0.5, 0]], "relaxed_in": "r²SCAN", "starting_structure": "a measured one from the Crystallography Open Database"}, "values": {"band_gap_eV": 2.29, "gap_type": "indirect", "valence_top_at": "zone-boundary point k = (1, 0, 0)", "conduction_bottom_at": "near k = (0, 0, 0.58)", "least_direct_gap_eV": 2.99, "least_direct_gap_at": "near k = (1, 0, 0.33)", "band_gap_with_spin_orbit_eV": 2.28}, "ground_state": {"method": "r²SCAN", "program": "dft", "energy_above_hull_meV_per_atom": 0, "band_gap_eV": 1.49, "magnetic_order": "none"}, "notes_on_the_results": {"notes": ["The gap with spin–orbit coupling is HSE06's, less the 0.01 eV that the coupling takes from the gap in r²SCAN on this structure."]}, "run_times": {"this_property": ["HSE06 single point with band energies (12 atoms, 192 k-points, bands at 2 k-points): 28 s on 16 vCPUs (AMD EPYC).", "r²SCAN+SOC single point with band energies (12 atoms, 81 k-points, with a search for the band edges over many further k-points): 7 s on 16 vCPUs (AMD EPYC).", "Together these used 9.3 vCPU-minutes.", "Of these, the runs added for a study of the band edges with spin–orbit coupling (methods run: r²SCAN+SOC) used 1.9 vCPU-minutes.", "A calculation may also rest on runs that weren't added for it."]}}